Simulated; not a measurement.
{"formula": "InB4O7", "space_group": "Pmn2_1", "property": "band gap", "method": {"name": "HSE06, without phonons or spin–orbit coupling", "program": "dft", "known_error": "We have no test on such magnets, and in our tests on 44 magnetic insulators of 3d metals HSE06 missed the measured gap by 0.7 eV on average."}, "notes": ["Whether the gap is direct is judged in the zone of the magnetic cell, which is twice as large as the crystal's primitive cell and folds its bands.", "HSE06 with spin–orbit coupling isn't set up here for magnets.", "Spin–orbit coupling, which is left out, may change this gap.", "The remaining notes are on the crystal's structure and ground state.", "r²SCAN can choose the wrong magnetic order, or give one to a crystal that really has none."], "values": {"band_gap_eV": 1.74, "gap_type": "indirect, but nearly direct", "least_direct_gap_eV": 1.75, "band_gap_with_spin_orbit_eV": null, "sizes_of_the_largest_moments_within_atomic_spheres_μB": {"In": 0.19}}, "structure": {"cell": {"a": 10.82, "b": 4.431, "c": 4.216}, "sites": [["In", "2a", 0, 0.1582, 0], ["B", "4b", 0.122, 0.6712, 0.4372], ["B", "4b", 0.2487, 0.825, 0.9085], ["O", "2a", 0, 0.767, 0.3272], ["O", "4b", 0.1364, 0.7303, 0.7692], ["O", "4b", 0.1426, 0.357, 0.3552], ["O", "4b", 0.2199, 0.8688, 0.2636]], "relaxed_in": "r²SCAN", "starting_structure": "a calculated one from the Alexandria database"}, "ground_state": {"method": "r²SCAN", "program": "dft", "energy_above_hull_meV_per_atom": 76, "band_gap_eV": 1.08, "magnetic_order": "antiferromagnetic"}, "run_times": {"this_property": ["HSE06 single point with band energies (48 atoms, 20 k-points, bands at 8 k-points, spin-polarised): 1.8 min on 16 vCPUs (AMD EPYC)."]}}